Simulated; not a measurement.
{"material": "Mo₀.₅W₀.₅S₂ on PtSe₂", "family": "stacked monolayers of transition-metal dichalcogenides", "design": {"first": "PtSe2", "second": "Mo0.5W0.5S2"}, "what": "The band offsets of one monolayer on another. The barrier for an electron is the second sheet's conduction edge less the first's, and for a hole the first's valence edge less the second's. Where a sheet's two faces are of different elements, the one named last faces the other sheet. A polar sheet's free structure may be given either way up. No sheet's stability was tested. Structures are Cartesian, in Å.", "method": "Each free sheet is relaxed in r²SCAN+rVV10 within its structure type, after a rough relaxation in PBEsol. Its band edges against the vacuum are HSE06's, with r²SCAN's shift by spin–orbit coupling. A slightly strained common cell, relaxed in r²SCAN+rVV10, adds the dipole that joining makes. It stands for a twisted or incommensurate stack, on which the spacing and binding depend. The sheets' mixing of states and screening of each other are left out, as are excitons, and an alloy is one ordered cell. All is in VASP, without spin polarisation.", "check_against_measurements": {"summary": "Five measured barriers for electrons, all between dichalcogenides of Mo, W or Pt, were missed by 0.07 eV on average, and the difference between two that share a sheet by 0.13 eV, against 0.29 for predicting no change. Three are differences of excitons' energies that neglect their binding, so are probably too small (Baranowski 2017, Catanzaro 2023, Zhao 2024), one is converted from a valence offset (Li 2021, with Goryca 2019's gaps), and the only one from tunnelling spectra was missed by 0.26 eV (Zhang 2025). No polar sheet, no sheet of Zr, Hf or Pd, and no gap or binding energy was checked.", "properties": {"barrier for electrons": {"bar": "missed, with only five measured junctions and four independent changes, where it asks for six of each (their error in a change was 0.13 eV, against 0.29 for predicting none)", "least_change_taken_as_resolved": "0.3 eV"}}, "failed": {"barrier for holes": "an error in a change of 1.12 eV, against a bar of 0.35 and 1.07 for predicting no change, mostly through three doubtful measurements among nine"}}, "caution": "Some of these results are doubtful; see the notes after them.", "first": {"name": "PtSe2", "formula": "PtSe2", "structure_type": "octahedra, like CdI₂", "edges_against_the_facing_vacuum_eV": {"r2SCAN": {"valence": -5.928, "conduction": -4.34}, "HSE06": {"valence": -6.099, "conduction": -4.167}, "HSE06_with_spin_orbit_shift": {"valence": -5.895, "conduction": -4.154}}, "edges_in_this_cell's_zone": ["Γ", "0.49 Å⁻¹ from Γ"], "gap_eV": 1.741, "least_direct_gap_eV": 2.075, "vacuum_rise_from_far_to_facing_side_eV": 0.0, "before_relaxing": {"symbols": ["Se", "Pt", "Se"], "cell": [[3.6608, 0.0, 0.0], [-1.8304, 3.170346, 0.0], [0.0, 0.0, 16.888908]], "positions": [[-0.0, 2.113564, 7.0], [0.0, 0.0, 8.444454], [1.8304, 1.056782, 9.888908]]}, "relaxed": {"symbols": ["Se", "Pt", "Se"], "cell": [[3.688999, 0.0, 0.0], [-1.844499, 3.194767, 0.0], [0.0, 0.0, 16.65252]], "positions": [[-0.0, 2.129845, 7.0], [-0.0, 0.0, 8.32626], [1.844499, 1.064922, 9.65252]]}}, "second": {"name": "Mo0.5W0.5S2", "formula": "MoWS4", "structure_type": "trigonal prisms, with the metals ordered in a 2×2 cell", "edges_against_the_facing_vacuum_eV": {"r2SCAN": {"valence": -6.015, "conduction": -4.175}, "HSE06": {"valence": -6.237, "conduction": -4.026}, "HSE06_with_spin_orbit_shift": {"valence": -6.098, "conduction": -4.047}}, "edges_in_this_cell's_zone": ["K", "K"], "gap_eV": 2.051, "least_direct_gap_eV": 2.051, "vacuum_rise_from_far_to_facing_side_eV": 0.0, "before_relaxing": {"symbols": ["S", "Mo", "S", "S", "Mo", "S", "S", "W", "S", "S", "W", "S"], "cell": [[6.3142, 0.0, 0.0], [-3.1571, 5.468258, 0.0], [0.0, 0.0, 17.153204]], "positions": [[-0.0, 1.822753, 7.0], [0.0, 0.0, 8.576602], [-0.0, 1.822753, 10.153204], [-1.57855, 4.556881, 7.0], [-1.57855, 2.734129, 8.576602], [-1.57855, 4.556881, 10.153204], [3.1571, 1.822753, 7.0], [3.1571, 0.0, 8.576602], [3.1571, 1.822753, 10.153204], [1.57855, 4.556881, 7.0], [1.57855, 2.734129, 8.576602], [1.57855, 4.556881, 10.153204]]}, "relaxed": {"symbols": ["S", "Mo", "S", "S", "Mo", "S", "S", "W", "S", "S", "W", "S"], "cell": [[6.349885, 0.000298, 0.0], [-3.174685, 5.498715, 0.0], [0.0, 0.0, 17.119215]], "positions": [[0.002468, 1.83433, 7.0], [0.004849, 0.0028, 8.559608], [0.002468, 1.83433, 10.119215], [-1.584874, 4.583688, 7.0], [-1.582493, 2.752157, 8.559608], [-1.584874, 4.583688, 10.119215], [3.172849, 1.831845, 7.001734], [-0.004997, 5.49583, 8.559608], [3.172849, 1.831845, 10.117481], [1.585507, 4.581203, 7.001734], [1.582345, 2.746472, 8.559608], [1.585507, 4.581203, 10.117481]]}}, "alignment": "type I, with both carriers lowest in PtSe₂", "barriers_from_first_into_second_eV": {"electron": 0.142, "hole": 0.168}, "stack": {"principal_strains": [[-0.0223, -0.0224], [0.024, 0.0239]], "spacing_A": 3.412, "rigid_binding_meV_per_A2": 15.95, "rise_of_second_sheet_by_the_dipole_eV": 0.034, "before_relaxing": {"symbols": ["Se", "Pt", "Se", "Se", "Pt", "Se", "Se", "Pt", "Se", "Se", "Pt", "Se", "Se", "Pt", "Se", "Se", "Pt", "Se", "Se", "Pt", "Se", "Se", "Pt", "Se", "Se", "Pt", "Se", "Se", "Pt", "Se", "Se", "Pt", "Se", "Se", "Pt", "Se", "Se", "Pt", "Se", "S", "Mo", "S", "S", "Mo", "S", "S", "W", "S", "S", "W", "S", "S", "Mo", "S", "S", "Mo", "S", "S", "W", "S", "S", "W", "S", "S", "Mo", "S", "S", "Mo", "S", "S", "W", "S", "S", "W", "S", "S", "Mo", "S", "S", "Mo", "S", "S", "W", "S", "S", "W", "S"], "cell": [[13.003796, 0.0, 0.0], [-6.501395, 11.261328, 0.0], [0.0, 0.0, 23.110735]], "positions": [[-1.500038, 8.951312, 7.0], [-3.000411, 10.395072, 8.32626], [-3.500648, 8.373809, 9.65252], [2.000946, 8.085056, 7.0], [0.500572, 9.528816, 8.32626], [0.000336, 7.507553, 9.65252], [5.501929, 7.2188, 7.0], [4.001555, 8.66256, 8.32626], [3.501319, 6.641297, 9.65252], [9.002912, 6.352544, 7.0], [7.502538, 7.796304, 8.32626], [7.002302, 5.775041, 9.65252], [-0.4999, 5.486288, 7.0], [-2.000274, 6.930048, 8.32626], [-2.50051, 4.908785, 9.65252], [3.001083, 4.620032, 7.0], [1.500709, 6.063792, 8.32626], [1.000473, 4.042529, 9.65252], [6.502066, 3.753776, 7.0], [5.001692, 5.197536, 8.32626], [4.501456, 3.176273, 9.65252], [10.003049, 2.88752, 7.0], [8.502675, 4.33128, 8.32626], [8.002439, 2.310017, 9.65252], [0.500237, 2.021264, 7.0], [-1.000137, 3.465024, 8.32626], [11.503423, 1.443761, 9.65252], [4.00122, 1.155008, 7.0], [2.500846, 2.598768, 8.32626], [2.00061, 0.577505, 9.65252], [7.502203, 0.288752, 7.0], [6.001829, 1.732512, 8.32626], [-0.999801, 10.972576, 9.65252], [4.501792, 10.683824, 7.0], [9.502813, 0.866256, 8.32626], [2.501182, 10.10632, 9.65252], [-5.001021, 9.817568, 7.0], [0.0, 0.0, 8.32626], [6.002165, 9.240064, 9.65252], [3.558678, 3.922368, 16.110735], [3.556235, 5.797797, 14.551127], [3.558678, 3.922368, 12.99152], [5.184026, 1.107035, 16.110735], [5.181584, 2.982466, 14.551127], [5.184026, 1.107035, 12.99152], [0.312399, 3.925065, 16.109001], [3.566329, 0.173106, 14.551127], [0.312399, 3.925065, 12.993254], [1.937747, 1.109732, 16.109001], [1.940981, 2.988439, 14.551127], [1.937747, 1.109732, 12.993254], [0.30798, 9.553032, 16.110735], [0.305538, 11.428461, 14.551127], [0.30798, 9.553032, 12.99152], [1.933328, 6.737699, 16.110735], [1.930886, 8.613129, 14.551127], [1.933328, 6.737699, 12.99152], [-2.938298, 9.555729, 16.109001], [0.315632, 5.80377, 14.551127], [-2.938298, 9.555729, 12.993254], [-1.31295, 6.740396, 16.109001], [-1.309716, 8.619103, 14.551127], [-1.31295, 6.740396, 12.993254], [10.060575, 3.922368, 16.110735], [10.058133, 5.797797, 14.551127], [10.060575, 3.922368, 12.99152], [11.685924, 1.107035, 16.110735], [11.683482, 2.982466, 14.551127], [11.685924, 1.107035, 12.99152], [6.814297, 3.925065, 16.109001], [10.068227, 0.173106, 14.551127], [6.814297, 3.925065, 12.993254], [8.439645, 1.109732, 16.109001], [8.442879, 2.988439, 14.551127], [8.439645, 1.109732, 12.993254], [6.809878, 9.553032, 16.110735], [6.807436, 11.428461, 14.551127], [6.809878, 9.553032, 12.99152], [8.435226, 6.737699, 16.110735], [8.432784, 8.613129, 14.551127], [8.435226, 6.737699, 12.99152], [3.5636, 9.555729, 16.109001], [6.81753, 5.80377, 14.551127], [3.5636, 9.555729, 12.993254], [5.188948, 6.740396, 16.109001], [5.192182, 8.619103, 14.551127], [5.188948, 6.740396, 12.993254]]}, "relaxed": {"symbols": ["Se", "Pt", "Se", "Se", "Pt", "Se", "Se", "Pt", "Se", "Se", "Pt", "Se", "Se", "Pt", "Se", "Se", "Pt", "Se", "Se", "Pt", "Se", "Se", "Pt", "Se", "Se", "Pt", "Se", "Se", "Pt", "Se", "Se", "Pt", "Se", "Se", "Pt", "Se", "Se", "Pt", "Se", "S", "Mo", "S", "S", "Mo", "S", "S", "W", "S", "S", "W", "S", "S", "Mo", "S", "S", "Mo", "S", "S", "W", "S", "S", "W", "S", "S", "Mo", "S", "S", "Mo", "S", "S", "W", "S", "S", "W", "S", "S", "Mo", "S", "S", "Mo", "S", "S", "W", "S", "S", "W", "S"], "cell": [[13.003796, 0.0, 0.0], [-6.501395, 11.261328, 0.0], [0.0, 0.0, 23.234804]], "positions": [[-1.499317, 8.951605, 7.0], [-2.999485, 10.393087, 8.374015], [-3.501135, 8.371087, 9.749207], [2.000037, 8.084838, 7.000342], [0.500188, 9.528542, 8.373931], [0.002289, 7.509188, 9.750667], [5.501535, 7.217463, 7.003381], [3.999812, 8.661468, 8.375163], [3.500538, 6.640272, 9.750276], [9.002981, 6.353474, 7.002263], [7.502165, 7.794696, 8.376866], [7.001381, 5.775002, 9.752065], [-0.500071, 5.487795, 7.000942], [-2.000009, 6.930786, 8.374475], [-2.49839, 4.915008, 9.746857], [3.001376, 4.619709, 7.002193], [1.501577, 6.064485, 8.373941], [1.006192, 4.044439, 9.74218], [6.502123, 3.753183, 7.003673], [5.002268, 5.197569, 8.377965], [4.505467, 3.172228, 9.748717], [10.001447, 2.887827, 7.002768], [8.502206, 4.331676, 8.377061], [8.001559, 2.313149, 9.749051], [0.500583, 2.020714, 7.002349], [-1.000425, 3.466703, 8.373341], [11.500546, 1.44771, 9.738505], [4.002737, 1.154243, 7.002016], [2.502236, 2.598376, 8.374022], [2.001605, 0.570828, 9.739596], [7.501694, 0.287504, 7.000706], [6.001325, 1.731521, 8.376091], [-0.999138, 10.968526, 9.750139], [4.499734, 10.683257, 7.001989], [9.500255, 0.866625, 8.374325], [2.495319, 10.107002, 9.748135], [-5.001429, 9.816133, 7.002323], [-0.00121, -0.00133, 8.373942], [5.994434, 9.237053, 9.744657], [3.557129, 3.923221, 16.230288], [3.554497, 5.799035, 14.692489], [3.552228, 3.926242, 13.15725], [5.182868, 1.106578, 16.228874], [5.178898, 2.983407, 14.692303], [5.181773, 1.11111, 13.154692], [0.313457, 3.92711, 16.230095], [3.568992, 0.176312, 14.694917], [0.306494, 3.924852, 13.168898], [1.942046, 1.112508, 16.231832], [1.941454, 2.992319, 14.697859], [1.938483, 1.117333, 13.171132], [0.305851, 9.551916, 16.227475], [6.805401, 0.165961, 14.691397], [0.307503, 9.552165, 13.150742], [1.930962, 6.737316, 16.228359], [1.929538, 8.611878, 14.690858], [1.929482, 6.736163, 13.153266], [-2.934742, 9.55645, 16.226043], [0.315207, 5.805756, 14.693287], [-2.934333, 9.563027, 13.158904], [-1.310862, 6.743175, 16.226241], [-1.307635, 8.620604, 14.690033], [-1.314831, 6.739885, 13.156327], [10.056336, 3.921608, 16.230809], [-2.94781, 5.795803, 14.692638], [10.05637, 3.914438, 13.159078], [11.683087, 1.104992, 16.234804], [-1.324014, 2.980126, 14.69997], [11.688161, 1.101377, 13.170677], [6.815542, 3.92613, 16.224523], [10.07011, 0.171493, 14.696063], [6.815145, 3.925897, 13.155212], [8.44136, 1.110499, 16.227511], [8.442864, 2.987117, 14.692839], [8.444162, 1.105909, 13.159118], [6.808943, 9.550674, 16.232317], [0.305827, 0.16632, 14.701879], [6.815787, 9.55578, 13.162872], [8.433392, 6.735991, 16.228261], [-4.569741, 8.612373, 14.694023], [8.435597, 6.736712, 13.152904], [3.565434, 9.554807, 16.226663], [6.819677, 5.804854, 14.690657], [3.572056, 9.554569, 13.160164], [5.192177, 6.742089, 16.226092], [5.19638, 8.619579, 14.693574], [5.193667, 6.742449, 13.155536]]}}, "notes_on_the_results": {"warnings": ["One barrier is too near zero for this method to settle the type of alignment."]}, "run_times": ["r²SCAN+rVV10 relaxation of a free sheet in VASP, on 9×9 k-points (3 atoms): 258 s on 16 vCPUs (Intel Xeon).", "r²SCAN and HSE06 bands of a free sheet in VASP, on 12×12 k-points (3 atoms): 101 s on 16 vCPUs (AMD EPYC).", "r²SCAN bands of a free sheet with spin–orbit coupling in VASP, on 24×24 k-points (3 atoms): 111 s on 16 vCPUs (AMD EPYC).", "r²SCAN+rVV10 relaxation of a free sheet in VASP, on 5×5 k-points (12 atoms): 887 s on 16 vCPUs (AMD EPYC).", "r²SCAN and HSE06 bands of a free sheet in VASP, on 6×6 k-points (12 atoms): 373 s on 60 vCPUs (Intel Xeon).", "r²SCAN bands of a free sheet with spin–orbit coupling in VASP, on 6×6 k-points (12 atoms): 262 s on 60 vCPUs (Intel Xeon).", "r²SCAN+rVV10 search for the stack's spacing in VASP, on 2×2 k-points (87 atoms): 5,351 s on 60 vCPUs (Intel Xeon).", "r²SCAN+rVV10 relaxation of the stack in VASP, on 2×2 k-points (87 atoms): 1,226 s on 60 vCPUs (Intel Xeon).", "r²SCAN+rVV10 energy and dipole of the stack in VASP, on 2×2 k-points (87 atoms): 1,732 s on 60 vCPUs (AMD EPYC).", "r²SCAN+rVV10 energy and dipole of the stack's lower sheet in VASP, on 2×2 k-points (39 atoms): 664 s on 60 vCPUs (Intel Xeon).", "r²SCAN+rVV10 energy and dipole of the stack's upper sheet in VASP, on 2×2 k-points (48 atoms): 338 s on 60 vCPUs (Intel Xeon)."]}